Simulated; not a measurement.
{"formula": "SnS", "space_group": "Pnma", "property": "band gap under pressure", "method": {"name": "r²SCAN+rVV10, from cells of slightly less and more volume with the shape and atoms relaxed, at 0 K", "program": "dft", "known_error": "In our tests of r²SCAN on nine mostly stiff crystals without moments, the gap's dE/d ln V was on average 1.0 eV from the measured one and its dE/dP 7 meV per GPa, though a soft crystal's error per GPa can be many times that."}, "notes": ["Its molecules, chains or layers are only weakly bound to one another, so the modulus, and any slope per GPa, is rough.", "The slopes leave out spin–orbit coupling, which can change them."], "caution": "Some of these results are doubtful; see the notes after them.", "values": {"gap_slope_with_pressure_meV_per_GPa": null, "gap_slope_with_log_volume_eV": null, "least_direct_gap_slope_with_log_volume_eV": 4.46, "hydrostatic_bulk_modulus_GPa": 30.8}, "measured": ["The measured bulk modulus is 36.6 GPa, by x-ray diffraction under pressure, on a powder (Ehm et al., Journal of Physics: Condensed Matter, 2004).", "Crystals usually soften as they warm, so a modulus that is measured at room temperature tends to lie below the true one at 0 K.", "Measured: bulk modulus 38.68 GPa (polycrystal, 97% dense, ultrasonic speeds)."], "structure": {"cell": {"a": 11.177, "b": 3.956, "c": 4.444}, "sites": [["Sn", "4c", 0.1186, 0.25, 0.1289], ["S", "4c", 0.3501, 0.25, 0.0154]], "relaxed_in": "r²SCAN+rVV10", "starting_structure": "a measured one from the Crystallography Open Database"}, "ground_state": {"method": "r²SCAN+rVV10", "program": "dft", "energy_above_hull_meV_per_atom": 0, "band_gap_eV": 0.98, "band_gap_with_spin_orbit_eV": 0.96, "magnetic_order": "none"}, "notes_on_the_results": {"notes": ["With 2% less and more volume (steps of 0.02 in ln V), and the shape and atoms relaxed, the pressure changes by +0.66 and −0.57 GPa, which is a bulk modulus of 30.8 GPa. Each 1% of volume changes a by 0.36%, b by 0.04% and c by 0.59%.", "The r²SCAN+rVV10 gap changes by −74 meV when squeezed and by +84 meV when stretched. Those make no single slope. The squeezed side alone gives a dE/d ln V of 3.68 eV and the stretched side 4.18, and neither counts as a result.", "The least direct gap changes by −88 meV when squeezed and by +91 meV when stretched, so its dE/d ln V is 4.46 eV and its dE/dP is −144.8 meV per GPa.", "The remaining notes are on the crystal's structure and ground state.", "At its size, the gap in r²SCAN+rVV10 is typically 20 to 40% too narrow, by our tests, and can be under half the real one."]}, "run_times": {"this_property": ["r²SCAN+rVV10 relaxation in a fixed cell, 6 runs (8 atoms, 210 k-points): from 5 s (1 step) to 33 s (5 steps) on 16 vCPUs, summing to 1.8 min.", "r²SCAN+rVV10 single point with band energies, 3 runs (8 atoms, 50 k-points, bands at 52 k-points): 19 to 20 s each on 4 vCPUs (Intel Xeon), summing to 58 s.", "Together these used 32 vCPU-minutes."]}}